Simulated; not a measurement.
{"formula": "SrY2Ga6", "space_group": "P6/mmm", "property": "electric field gradients and quadrupole couplings", "method": {"name": "r²SCAN", "program": "dft", "known_error": "In our tests on 74 crystals, 83 quadrupole couplings of various elements lay typically 10% from the measured ones, and within 25% four times in five, though small ones can be far off."}, "notes": ["The gradients are for atoms at rest. Vzz is the tensor's principal value of largest size. A coupling is the size of eQVzz/h, for the isotope's tabulated quadrupole moment Q (Stone, IAEA, INDC(NDS)-0833, 2021)."], "caution": "Some of these results are doubtful; see the notes after them.", "structure": {"cell": {"a": 7.32, "c": 4.307}, "sites": [["Sr", "1a", 0, 0, 0], ["Y", "2c", "1/3", "2/3", 0], ["Ga", "6k", 0.3367, 0, 0.5]], "relaxed_in": "r²SCAN", "starting_structure": "a calculated one from the Alexandria database"}, "values": {"sites": {"Sr": {"Vzz_1e21_V_per_m2": 0.97, "asymmetry": 0.0, "isotope": "87Sr", "quadrupole_coupling_size_MHz": 7.17, "highest_NQR_line_MHz": 1.2}, "Y": {"Vzz_1e21_V_per_m2": 1.58, "asymmetry": 0.0}, "Ga": {"Vzz_1e21_V_per_m2": 1.76, "asymmetry": 0.79, "Vzz_axis": "along c", "isotope": "69Ga", "quadrupole_coupling_size_MHz": 7.29, "highest_NQR_line_MHz": 4.01}}}, "ground_state": {"method": "r²SCAN", "program": "dft", "energy_above_hull_meV_per_atom": 33, "magnetic_order": "none"}, "notes_on_the_results": {"notes": ["By Löwdin's projections, Ga's p orbital along the axis of Vzz holds 0.86 electrons, and the two across it 0.78 each on average. These counts move charge from anions to cations, so they compare only between sites with like neighbours, and to about 0.03 electron. In our tests an imbalance of under 0.2 electron followed the gradient poorly.", "At Sr and Y, a coarser mesh of k-points may change the gradient by up to a quarter, or by 0.04 × 10²¹ V/m² where it is small."]}, "run_times": {"this_property": ["r²SCAN single point with electric field gradients (9 atoms, 2,299 k-points): 10 s on 16 vCPUs (AMD EPYC).", "r²SCAN single point with electric field gradients (9 atoms, 1,215 k-points): 20 s on 4 vCPUs (AMD EPYC).", "r²SCAN single point (9 atoms, 588 k-points): 19 s on 4 vCPUs (AMD EPYC).", "Together these used 5.3 vCPU-minutes."]}}